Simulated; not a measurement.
{"material": "amorphous Zn₅₇In₁₈Ga₁₇Sn₈ oxide", "family": "amorphous oxide semiconductors", "design": {"base": "Zn", "second": "Sn", "second_percent": 8, "third": "Ga", "third_percent": 17, "fourth": "In", "fourth_percent": 18}, "nominal_atomic_percent": {"Ga": 7.54, "In": 7.98, "O": 55.65, "Sn": 3.55, "Zn": 25.28}, "method": "The learned potential PET-MAD-S 1.6 cooled 6 melts of about 100 atoms (starting temperature 2600 to 3900 K) at 64 to 180 K/ps, with its pressure corrected to DFT's, to 45% of their starting temperature, and then to 300 K in a few ps. r²SCAN+rVV10 then relaxed each glass's atoms and volume at 0 K. Springs kept the hot anions from pairing. So fast a quench leaves more disorder than a real glass has, and the composition may really crystallise or unmix. VASP then calculated the cells in r²SCAN+rVV10 at one k-point, without spin. A cell counts as relaxed if no force is over 0.15 eV/Å. A learned potential proposes how the ions follow a strain or a field, and directions in which it slides are pinned. That can leave one cell's modulus a fifth too high. The moduli are Voigt's averages, an upper bound. Neighbours are counted within 1.32 times the cation's usual distance to its three nearest anions, and their means are over the cations. The mean bond length averages each kind of bond's median. The formation energy is from the elements' crystals and molecules, whose runs had their own cutoff and k-meshes, with no correction. The electrons' responses are plain r²SCAN's. ε∞ is from our DFT code, by perturbation theory on a 3×3×3 mesh, with the cells as VASP had relaxed them. The ions' part of κ is VASP's, with Born charges from a finite field at one k-point. The spectrum is VASP's, of independent electrons on a 3×3×3 mesh, with the empty bands raised by HSE06's shift. Tauc's line is fitted where α is 30,000 to 200,000 per cm, and no gap is given where it ends well below the cells' lowest transitions. The index is at 633 nm, from our DFT code's ε∞, with that spectrum's dispersion.", "check_against_measurements": {"summary": "Against measurements on dense films and bulk glasses of oxides and oxynitrides, this method's mean error, and its root-mean-square error in a change, were: density 1% low and 5% (45 cases); Young's modulus 18% low and 21% (29 cases); index 1% high and 3% (34 cases); dielectric constant κ 3% low and 37% (76 cases); Tauc gap 13% low and 23% (31 cases, and 1 with no value). Over amorphous materials of all sorts, they were 1% high and 2% for 50 bond lengths, and 1% high and 13% for 53 coordination numbers. No formation energy or thermal conductivity was compared. Those cases had ε∞ from VASP's finite field at one k-point, so the index and κ with our DFT code's ε∞ haven't been compared with measurements.", "properties": {"density": {"bar": "met", "least_change_taken_as_resolved": "12%"}, "Young's modulus": {"bar": "missed, with an error in a change of 21% (23% among films), against a bar of 11% and 64% for predicting no change", "least_change_taken_as_resolved": "26%"}, "refractive index": {"bar": "missed, with an error in a change of 4.1% among films, against a bar of 3.5% and 19% for predicting no change", "least_change_taken_as_resolved": "7%"}, "dielectric constant κ": {"bar": "missed, with an error in a change of 37% (45% among films), against a bar of 15% and 90% for predicting no change", "least_change_taken_as_resolved": "57%"}, "mean bond length": {"bar": "missed, with an error in a change of 2.7% among films, against a bar of 2% and 22% for predicting no change", "least_change_taken_as_resolved": "4%"}, "mean coordination number": {"bar": "missed, with an error in a change of 13% (15% among films), against a bar of 10% and 69% for predicting no change", "least_change_taken_as_resolved": "17%"}}}, "density_g_per_cm3": {"mean": 5.925, "standard_error": 0.053, "cells": 6}, "youngs_modulus_gpa": {"mean": 100.278, "standard_error": 3.414, "cells": 6}, "refractive_index": {"mean": 2.11, "standard_error": 0.009, "cells": 4}, "static_dielectric_constant": {"mean": 13.858, "standard_error": 0.48, "cells": 4}, "mean_coordination": {"mean": 4.674, "standard_error": 0.036, "cells": 6}, "mean_bond_length_angstrom": {"mean": 2.019, "standard_error": 0.006, "cells": 6}, "formation_energy_ev_per_atom": {"mean": -1.696, "standard_error": 0.007, "cells": 6}, "reuss_lower_bound_on_youngs_modulus_gpa": 91.444, "neighbours": {"Ga": {"O": {"number": 4.391, "median_distance_angstrom": 1.881}}, "In": {"O": {"number": 5.583, "median_distance_angstrom": 2.158}}, "O": {"Ga": {"number": 0.603, "median_distance_angstrom": 1.881}, "In": {"number": 0.8, "median_distance_angstrom": 2.158}, "Sn": {"number": 0.367, "median_distance_angstrom": 2.065}, "Zn": {"number": 1.955, "median_distance_angstrom": 1.995}}, "Sn": {"O": {"number": 5.857, "median_distance_angstrom": 2.065}}, "Zn": {"O": {"number": 4.309, "median_distance_angstrom": 1.995}}}, "notes_on_the_results": {"remarks": ["2 of the 6 melts showed Bragg peaks at first, and ended amorphous only when cooled again, faster.", "HSE06's highest filled and lowest empty levels at Γ, which may be a defect's, lie 2.48, 2.36, 2.17, 2.48 eV apart in the cells. It puts the six levels on each side of the gap 1.24 eV further apart, on average, than r²SCAN does.", "No Tauc gap is given, since the fitted line ends below the cells' lowest transitions.", "The cells' own indices are 2.122, 2.123, 2.083, 2.110, and those cells' mean density is 5.895 g/cm³."]}, "run_times": ["r²SCAN response to a field in our DFT code, 4 runs (97 to 104 atoms): 25 to 44 s each on one H100."]}